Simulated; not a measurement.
{"material": "amorphous SiO₂/largely crystalline HfO₂ with an oxide layer of 50% In and 50% Nb, at 10.9×10¹⁴ cations/cm²", "family": "thinner and thicker dipole layers between amorphous silica and largely crystalline hafnia", "design": {"dopant": "Nb", "codopant": "In", "share": 50, "cations": 12}, "added_cations_1e14_per_cm2": {"In": 5.44, "Nb": 5.44}, "method": "Learned potentials made this structure. NEP89 quenched the two films, and PET-MAD relaxed them, and then, with every mass set to 25 u, melted the middle of the stack at 5000 K, held it at 3200 K for 4.5 ps, cooled it to 1400 K in 9 ps and then to 100 K, and relaxed it. r²SCAN at 500 eV (PAW, Γ point, dipole correction) then relaxed it for up to 12 steps, towards 0.12 eV/Å. Atoms tagged 0 stayed where the potentials put them, and those tagged 2 moved as one body. The undoped stacks' and crystalline oxides' values were calculated beforehand in the DFT code, with the same PAW files. A threshold shift is the vacuum step of a blank, which is the same stack with a layer of HfO₂, less this stack's. The blank's layer has as many cations as this one. What HSE06 adds to the blank is taken from a blank with eight. No cell was tested for whether bonds still join the silica to the hafnia.", "check_against_measurements": "At this dose the method failed its check. With La, Al and Y, mean shifts from the blank were 0.37 V off, where predicting no shift gives 0.29, though the three came out in the measured order. From the stack with no layer, which wasn't the check's zero, they were 0.20 V off. The measured values were interpolated or scaled from other doses, and the other elements and quantities are unchecked at this one. No measured shift was compared for In. No measured shift was compared for Nb.", "limits": "There is no silicon channel, gate metal or fixed charge, and the layer was put at the interface by hand. The potentials have no explicit long-range electrostatics. PET-MAD's energies favour large dipoles more than r²SCAN's do, so it probably exaggerates differences between layers. The slab's free faces can set its gap. The melt's height is fixed by an assumed volume for each oxide, which the added thickness mostly repeats.", "note": "This is one small glass. Its step scatters from glass to glass by 0.6 to 1.2 V, depending on the layer, so only the mean of many is a prediction. A state's shares are as the DFT code divides it among the atoms, and another division would give other shares.", "zero_of_the_shifts": "The blank only adds HfO₂ to HfO₂, which should shift nothing, yet its vacuum step lies 0.41 ± 0.05 V from that of the stack with no layer, for an unknown cause. So the zero of these shifts is unsure by about that much, and those from the blank were mostly more negative than the measured ones. This layer's mean shift is negative from the blank and positive from the stack with no layer, so the calculation doesn't show which way it moves a threshold.", "threshold_shift_of_all_cells_V": {"mean": -0.185, "standard_error": 0.071, "cells": 127, "mean_from_the_stack_with_no_layer": 0.226}, "r2SCAN": {"vacuum_step_hafnia_less_silica_eV": -0.98, "slab_gap_eV": 3.074, "highest_filled_state_shares": {"O": 0.95, "Si": 0.0, "Hf": 0.05, "Nb": 0.0, "In": 0.0}, "lowest_empty_state_shares": {"O": 0.53, "Si": 0.05, "Hf": 0.0, "Nb": 0.08, "In": 0.34}, "threshold_shift_V": -1.149, "largest_force_left_eV_per_angstrom": 0.112, "dopants": {"In": {"effective_coordination_number": 4.54, "oxygen_bond_angstrom": 2.121, "share_of_its_oxygens_on_Si": 0.59, "share_of_its_oxygens_on_Hf": 0.0}, "Nb": {"effective_coordination_number": 4.19, "oxygen_bond_angstrom": 1.892, "share_of_its_oxygens_on_Si": 0.08, "share_of_its_oxygens_on_Hf": 0.46}}, "Si_O_Si_bridges": 41, "oxygens_on_one_Si": 14, "O_O_bonds": 0}, "structure_from_the_learned_potentials": {"cell_angstrom": [10.5, 10.5, 31.0], "elements": "O Si O O O O O O O O O O O Si Si Si O O Si Si O O O O Si Si O Si Si O Si O Si O O O O Si O Si Si O O O Si O O O O O Si O O O O O O O Si O Si O Si O O Si Si Si Si O O O O Hf O O O Hf O O O Hf O O Hf O O Hf Hf O O Hf O O O O Hf O O O O Hf Hf O Hf O Hf Hf O Hf O O O Hf O O Hf O O Hf O O O Hf Hf O Hf O O O O Hf Hf O O Hf O O O O O Hf O O Nb Nb In In O O O O O O O O O In O O O Nb O O In O O O O Nb O In In Nb O O O Nb O O", "tags": "100110001110111100110010000011100110110001111101011010011110000111001100121121222111221122211111122121222221211212221121221121112212211221112221111111111111111111111111111111111111", "positions_angstrom": [[7.997, 0.312, 11.418], [8.002, 7.991, 6.172], [7.133, 3.147, 7.543], [7.776, 6.552, 9.749], [2.297, 5.486, 11.006], [8.863, 3.274, 5.636], [6.727, 7.056, 5.786], [1.797, 2.548, 8.622], [8.348, 8.466, 12.584], [6.294, 7.531, 13.979], [4.926, 5.818, 10.209], [3.029, 1.208, 6.708], [10.43, 9.932, 12.069], [7.456, 1.852, 11.493], [0.932, 1.228, 14.863], [0.678, 4.097, 14.141], [7.755, 9.486, 5.511], [6.931, 1.698, 5.286], [6.299, 5.936, 14.107], [3.788, 9.832, 12.216], [6.109, 5.636, 7.918], [7.339, 0.576, 7.647], [0.193, 4.024, 9.992], [2.779, 5.827, 8.524], [5.842, 5.8, 6.331], [6.678, 1.872, 8.414], [9.803, 2.257, 8.091], [6.895, 0.259, 6.088], [4.473, 8.894, 9.602], [0.134, 2.664, 14.803], [0.747, 4.959, 11.209], [10.271, 7.116, 8.304], [10.006, 3.238, 6.773], [2.481, 10.411, 11.401], [2.095, 1.457, 16.024], [5.298, 10.439, 6.09], [4.717, 5.672, 14.403], [5.638, 1.275, 13.756], [10.113, 4.796, 7.218], [2.876, 5.554, 6.924], [8.895, 7.682, 8.962], [7.084, 2.162, 9.936], [7.305, 5.28, 15.201], [4.842, 9.717, 10.945], [8.971, 9.55, 11.531], [8.565, 2.827, 12.144], [8.03, 8.326, 7.757], [2.135, 4.55, 14.531], [1.516, 6.285, 6.339], [4.352, 0.411, 13.299], [1.071, 0.547, 11.824], [4.183, 9.732, 8.256], [6.978, 0.461, 14.164], [0.881, 2.665, 6.124], [4.234, 6.1, 6.201], [9.143, 8.752, 10.118], [5.459, 9.352, 15.642], [3.282, 7.852, 9.996], [3.31, 6.227, 9.992], [3.01, 3.944, 6.731], [10.464, 6.344, 6.88], [6.355, 4.455, 5.516], [4.367, 0.51, 7.294], [0.657, 4.015, 12.522], [0.467, 1.477, 10.61], [6.12, 6.464, 9.289], [2.219, 2.569, 7.042], [7.271, 3.165, 5.93], [0.375, 2.539, 9.377], [5.778, 8.023, 9.176], [9.401, 7.14, 5.874], [5.075, 1.674, 8.196], [7.376, 1.979, 22.092], [9.106, 10.096, 25.286], [3.905, 9.988, 21.823], [0.387, 1.974, 22.048], [5.606, 8.633, 23.892], [9.097, 5.849, 21.548], [2.106, 0.856, 23.706], [2.106, 3.381, 23.894], [7.356, 0.89, 25.661], [7.476, 8.538, 20.259], [9.06, 1.935, 20.2], [7.359, 3.028, 18.318], [7.355, 7.514, 24.182], [3.854, 6.14, 25.653], [3.822, 7.244, 21.873], [3.904, 8.626, 20.276], [2.106, 10.098, 25.287], [3.857, 8.948, 25.713], [9.104, 0.85, 23.703], [3.948, 3.107, 20.307], [7.28, 4.73, 21.751], [2.084, 1.89, 20.025], [3.829, 2.472, 18.327], [2.171, 8.186, 15.711], [7.413, 3.21, 20.36], [3.856, 0.89, 25.657], [2.106, 8.631, 23.895], [7.384, 9.931, 21.833], [5.606, 6.107, 23.7], [2.046, 5.844, 21.572], [3.856, 2.265, 24.186], [9.106, 3.376, 23.897], [5.606, 4.85, 25.282], [7.353, 3.7, 25.712], [3.854, 7.517, 24.184], [0.217, 3.152, 20.36], [7.355, 8.948, 25.709], [5.673, 0.564, 21.638], [3.802, 1.995, 22.034], [0.357, 3.697, 25.712], [9.142, 7.215, 20.086], [5.607, 10.099, 25.286], [9.107, 8.627, 23.894], [0.353, 6.138, 25.662], [9.102, 0.556, 21.632], [3.796, 4.711, 21.647], [9.109, 6.1, 23.701], [2.107, 0.553, 21.606], [2.1, 6.105, 23.703], [3.856, 3.7, 25.712], [9.131, 4.433, 20.072], [0.292, 8.574, 20.276], [0.355, 7.511, 24.187], [2.122, 9.558, 20.157], [5.573, 5.848, 21.506], [0.416, 7.268, 22.004], [0.356, 8.947, 25.714], [7.355, 6.141, 25.653], [5.55, 4.519, 19.796], [2.105, 4.849, 25.285], [7.355, 2.263, 24.187], [7.635, 5.793, 17.893], [2.218, 4.077, 17.042], [0.356, 2.262, 24.186], [5.606, 3.382, 23.892], [9.137, 8.061, 15.615], [1.989, 4.45, 19.737], [6.009, 0.77, 17.392], [5.608, 0.856, 23.705], [9.106, 4.848, 25.286], [0.354, 0.888, 25.658], [3.975, 8.992, 18.232], [0.499, 8.654, 16.3], [5.83, 5.856, 18.051], [3.858, 4.027, 15.396], [4.148, 7.865, 14.84], [1.786, 6.978, 19.804], [5.167, 2.374, 14.924], [7.227, 8.728, 18.189], [0.421, 6.444, 17.109], [0.19, 10.376, 15.383], [5.622, 7.055, 19.792], [5.658, 9.669, 20.057], [6.115, 2.082, 12.405], [7.829, 2.597, 15.684], [8.41, 6.492, 11.902], [5.494, 7.163, 16.831], [5.337, 4.242, 16.932], [9.12, 9.722, 20.034], [2.059, 2.33, 17.748], [0.486, 8.995, 18.05], [7.006, 5.283, 12.743], [8.972, 6.036, 16.299], [3.533, 6.156, 17.915], [0.348, 9.955, 21.831], [9.858, 5.015, 14.551], [10.292, 6.247, 11.354], [5.63, 9.383, 17.522], [0.405, 4.704, 21.793], [8.232, 3.642, 13.974], [7.508, 9.065, 14.589], [1.869, 5.727, 18.222], [7.278, 7.239, 21.951], [5.658, 2.0, 20.248], [3.52, 8.467, 12.996], [6.445, 2.526, 16.864], [0.358, 2.716, 18.322], [1.4, 1.133, 13.314]]}, "structure_after_r2SCAN": {"cell_angstrom": [10.5, 10.5, 31.0], "elements": "O Si O O O O O O O O O O O Si Si Si O O Si Si O O O O Si Si O Si Si O Si O Si O O O O Si O Si Si O O O Si O O O O O Si O O O O O O O Si O Si O Si O O Si Si Si Si O O O O Hf O O O Hf O O O Hf O O Hf O O Hf Hf O O Hf O O O O Hf O O O O Hf Hf O Hf O Hf Hf O Hf O O O Hf O O Hf O O Hf O O O Hf Hf O Hf O O O O Hf Hf O O Hf O O O O O Hf O O Nb Nb In In O O O O O O O O O In O O O Nb O O In O O O O Nb O In In Nb O O O Nb O O", "tags": "100110001110111100110010000011100110110001111101011010011110000111001100121121222111221122211111122121222221211212221121221121112212211221112221111111111111111111111111111111111111", "positions_angstrom": [[7.781, 0.221, 11.332], [8.002, 7.991, 6.172], [7.133, 3.147, 7.543], [7.786, 6.562, 9.738], [2.301, 5.483, 10.993], [8.863, 3.274, 5.636], [6.727, 7.056, 5.786], [1.797, 2.548, 8.622], [8.244, 8.426, 12.506], [6.09, 7.493, 13.794], [4.93, 5.816, 10.203], [3.029, 1.208, 6.708], [10.245, 10.021, 12.085], [7.335, 1.787, 11.461], [0.689, 1.33, 14.725], [0.451, 4.238, 14.006], [7.755, 9.486, 5.511], [6.931, 1.698, 5.286], [6.086, 5.896, 13.876], [3.609, 9.836, 12.148], [6.109, 5.636, 7.918], [7.339, 0.576, 7.647], [0.196, 4.077, 9.903], [2.779, 5.827, 8.524], [5.842, 5.8, 6.331], [6.678, 1.872, 8.414], [9.803, 2.257, 8.091], [6.895, 0.259, 6.088], [4.456, 8.891, 9.596], [-0.071, 2.796, 14.678], [0.737, 5.0, 11.126], [10.271, 7.116, 8.304], [10.006, 3.238, 6.773], [2.289, 10.37, 11.335], [1.849, 1.51, 15.877], [5.298, 10.439, 6.09], [4.507, 5.588, 14.066], [5.413, 1.317, 13.611], [10.113, 4.796, 7.218], [2.876, 5.554, 6.924], [8.895, 7.682, 8.962], [7.085, 2.189, 9.911], [7.038, 5.24, 15.038], [4.723, 9.755, 10.93], [8.845, 9.538, 11.48], [8.478, 2.669, 12.159], [8.03, 8.326, 7.757], [1.848, 4.813, 14.459], [1.516, 6.285, 6.339], [4.11, 0.47, 13.193], [0.921, 0.577, 11.773], [4.183, 9.732, 8.256], [6.745, 0.497, 14.028], [0.881, 2.665, 6.124], [4.234, 6.1, 6.201], [9.154, 8.792, 10.071], [5.197, 9.397, 15.442], [3.272, 7.842, 9.971], [3.323, 6.219, 9.986], [3.01, 3.944, 6.731], [10.464, 6.344, 6.88], [6.355, 4.455, 5.516], [4.367, 0.51, 7.294], [0.56, 4.029, 12.406], [0.359, 1.504, 10.557], [6.135, 6.469, 9.295], [2.219, 2.569, 7.042], [7.271, 3.165, 5.93], [0.358, 2.569, 9.348], [5.782, 8.033, 9.215], [9.401, 7.14, 5.874], [5.075, 1.674, 8.196], [6.998, 2.059, 21.832], [8.711, 10.184, 25.018], [3.53, 10.076, 21.539], [0.008, 2.054, 21.78], [5.211, 8.721, 23.624], [8.714, 5.952, 21.294], [1.711, 0.944, 23.438], [1.712, 3.469, 23.626], [6.962, 0.978, 25.393], [7.098, 8.63, 19.99], [8.677, 2.035, 19.943], [7.016, 3.171, 18.109], [6.96, 7.602, 23.914], [3.459, 6.228, 25.385], [3.434, 7.348, 21.605], [3.521, 8.72, 19.994], [1.711, 10.186, 25.019], [3.462, 9.036, 25.445], [8.709, 0.938, 23.434], [3.573, 3.216, 20.088], [6.885, 4.832, 21.51], [1.695, 1.96, 19.757], [3.48, 2.564, 18.129], [1.825, 8.21, 15.502], [7.032, 3.315, 20.133], [3.461, 0.978, 25.389], [1.711, 8.719, 23.627], [6.997, 10.016, 21.56], [5.212, 6.195, 23.432], [1.662, 5.934, 21.323], [3.461, 2.353, 23.918], [8.711, 3.464, 23.629], [5.211, 4.938, 25.014], [6.958, 3.788, 25.444], [3.46, 7.604, 23.916], [-0.177, 3.255, 20.116], [6.96, 9.036, 25.441], [5.293, 0.65, 21.37], [3.395, 2.079, 21.774], [-0.038, 3.785, 25.444], [8.754, 7.308, 19.823], [5.212, 10.187, 25.018], [8.713, 8.715, 23.626], [-0.042, 6.226, 25.394], [8.718, 0.642, 21.363], [3.421, 4.812, 21.426], [8.714, 6.188, 23.433], [1.719, 0.629, 21.342], [1.705, 6.192, 23.435], [3.462, 3.788, 25.444], [8.745, 4.539, 19.834], [-0.089, 8.657, 20.008], [-0.04, 7.599, 23.919], [1.742, 9.645, 19.891], [5.184, 5.956, 21.262], [0.019, 7.355, 21.741], [-0.038, 9.035, 25.445], [6.96, 6.229, 25.385], [5.159, 4.631, 19.553], [1.711, 4.936, 25.017], [6.96, 2.351, 23.919], [7.226, 5.916, 17.696], [1.906, 4.14, 16.865], [-0.039, 2.35, 23.918], [5.211, 3.47, 23.623], [8.851, 8.1, 15.416], [1.632, 4.523, 19.532], [5.636, 0.912, 17.229], [5.214, 0.944, 23.437], [8.711, 4.936, 25.018], [-0.041, 0.976, 25.389], [3.612, 9.066, 17.948], [0.171, 8.738, 16.056], [5.419, 5.952, 17.835], [3.571, 4.088, 15.19], [3.89, 7.792, 14.741], [1.392, 7.045, 19.556], [4.933, 2.443, 14.744], [6.837, 8.763, 17.906], [0.072, 6.466, 16.904], [-0.109, 10.496, 15.194], [5.23, 7.162, 19.538], [5.283, 9.781, 19.759], [5.941, 2.089, 12.259], [7.617, 2.562, 15.556], [8.447, 6.435, 11.95], [5.052, 7.105, 16.452], [4.999, 4.296, 16.728], [8.733, 9.815, 19.756], [1.714, 2.389, 17.594], [0.132, 9.034, 17.814], [6.907, 5.257, 12.565], [8.627, 6.11, 16.151], [3.205, 6.229, 17.774], [-0.039, 10.036, 21.56], [9.586, 5.14, 14.285], [10.295, 6.298, 11.263], [5.276, 9.544, 17.304], [0.018, 4.796, 21.546], [8.05, 3.623, 13.878], [7.212, 9.08, 14.409], [1.527, 5.771, 17.985], [6.882, 7.339, 21.68], [5.278, 2.113, 20.016], [3.354, 8.464, 12.91], [6.158, 2.624, 16.642], [-0.002, 2.861, 18.082], [1.26, 1.244, 13.216]]}, "run_times": ["melt and quench of 2 cells with the learned potential PET-MAD, 64 runs (180 atoms): 2,372 to 5,645 s each on 4 vCPUs (AMD EPYC, Intel Xeon).", "r²SCAN relaxation, 128 runs (180 atoms): 135 to 1,018 s each on 16 vCPUs (AMD EPYC, Intel Xeon).", "HSE06 single point, 4 runs (180 atoms): 771 to 895 s each on 16 vCPUs (AMD EPYC)."]}